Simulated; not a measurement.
{"material": "amorphous Al₅₂B₂₀Si₁₆Zr₁₂ oxide", "family": "silicate glasses and oxynitrides", "design": {"base": "Al", "second": "Si", "second_percent": 16, "third": "B", "third_percent": 20, "fourth": "Zr", "fourth_percent": 12, "nitrogen": 0}, "nominal_atomic_percent": {"Al": 19.7, "B": 7.58, "O": 62.12, "Si": 6.06, "Zr": 4.55}, "method": "One cell of this glass, which learned potentials quenched from the melt and DFT then relaxed. One cell's values scatter about the glass's. Springs kept the hot anions from pairing. So fast a quench leaves more disorder than a real glass has, and the composition may really crystallise or unmix. VASP then calculated the cells in r²SCAN+rVV10 at one k-point, without spin. A cell counts as relaxed if no force is over 0.15 eV/Å. A learned potential proposes how the ions follow a strain or a field, and directions in which it slides are pinned. That can leave one cell's modulus a fifth too high. The moduli are Voigt's averages, an upper bound. Neighbours are counted within 1.32 times the cation's usual distance to its three nearest anions, and their means are over the cations. The mean bond length averages each kind of bond's median. The formation energy is from the elements' crystals and molecules, whose runs had their own cutoff and k-meshes, with no correction. The electrons' responses are plain r²SCAN's. The spectrum is of independent electrons on a finer mesh, with the empty bands raised by HSE06's shift. Tauc's line is fitted where α is 30,000 to 200,000 per cm, and no gap is given where it ends well below the cells' lowest transitions. The index is at 633 nm, from ε∞ in a finite field, with that spectrum's dispersion.", "check_against_measurements": {"summary": "Against measurements on dense films and bulk glasses of oxides and oxynitrides, this method's mean error, and its root-mean-square error in a change, were: density 1% low and 5% (45 cases); Young's modulus 18% low and 21% (29 cases); index 1% high and 3% (34 cases); dielectric constant κ 3% low and 37% (76 cases); Tauc gap 13% low and 23% (31 cases, and 1 with no value). Over amorphous materials of all sorts, they were 1% high and 2% for 50 bond lengths, and 1% high and 13% for 53 coordination numbers. No formation energy or thermal conductivity was compared.", "properties": {"density": {"bar": "met", "least_change_taken_as_resolved": "12%"}, "Young's modulus": {"bar": "missed, with an error in a change of 21% (23% among films), against a bar of 11% and 64% for predicting no change", "least_change_taken_as_resolved": "26%"}, "refractive index": {"bar": "missed, with an error in a change of 4.1% among films, against a bar of 3.5% and 19% for predicting no change", "least_change_taken_as_resolved": "7%"}, "dielectric constant κ": {"bar": "missed, with an error in a change of 37% (45% among films), against a bar of 15% and 90% for predicting no change", "least_change_taken_as_resolved": "57%"}, "Tauc gap": {"bar": "missed, with an error in a change of 23%, against a bar of 9% and 39% for predicting no change", "least_change_taken_as_resolved": "26%"}, "mean bond length": {"bar": "missed, with an error in a change of 2.7% among films, against a bar of 2% and 22% for predicting no change", "least_change_taken_as_resolved": "4%"}, "mean coordination number": {"bar": "missed, with an error in a change of 13% (15% among films), against a bar of 10% and 69% for predicting no change", "least_change_taken_as_resolved": "17%"}}}, "atoms_in_the_cell": {"Al": 20, "B": 8, "O": 62, "Si": 6, "Zr": 4}, "density_g_per_cm3": 3.16, "youngs_modulus_gpa": 119.092, "mean_coordination": 4.368, "mean_bond_length_angstrom": 1.766, "formation_energy_ev_per_atom": -3.055, "bulk_modulus_gpa": 97.033, "shear_modulus_gpa": 45.966, "failures": [], "structure_from_the_learned_potential": {"cubic_cell_side_angstrom": 10.424, "positions_angstrom": {"Al": [[7.792, 2.425, 1.552], [8.226, 0.048, 5.625], [3.53, 7.736, 6.342], [1.262, 2.221, 1.02], [5.939, 4.11, 9.973], [0.065, 1.335, 5.429], [3.453, 2.978, 7.44], [2.927, 8.56, 9.22], [7.37, 2.634, 4.607], [3.691, 8.784, 2.059], [6.408, 3.809, 6.906], [4.269, 4.738, 4.958], [7.568, 9.82, 8.796], [1.239, 7.441, 1.081], [5.52, 4.11, 2.445], [2.071, 0.688, 9.462], [1.54, 4.121, 5.662], [10.227, 6.017, 7.35], [0.773, 3.189, 8.072], [2.455, 6.728, 3.951]], "B": [[5.573, 8.594, 7.339], [3.677, 2.325, 4.401], [10.279, 3.072, 2.808], [5.092, 6.814, 3.938], [4.958, 0.198, 8.825], [2.506, 0.338, 3.781], [3.997, 2.74, 0.068], [6.279, 1.297, 7.038]], "O": [[5.675, 0.737, 9.997], [2.148, 4.238, 7.358], [4.726, 4.07, 6.579], [9.072, 9.095, 8.368], [2.468, 9.633, 3.026], [6.513, 4.948, 8.356], [10.386, 4.879, 8.633], [5.16, 9.542, 1.656], [8.02, 5.74, 2.99], [0.277, 5.479, 5.758], [4.506, 3.27, 3.873], [10.312, 8.343, 0.179], [5.763, 9.359, 8.508], [6.225, 1.941, 5.777], [3.639, 10.199, 9.202], [4.36, 3.301, 9.253], [7.507, 3.12, 10.319], [2.078, 7.906, 5.263], [6.256, 7.561, 3.968], [4.391, 6.563, 5.286], [5.007, 1.103, 7.673], [2.97, 2.625, 5.537], [0.444, 2.814, 6.194], [4.886, 3.195, 1.024], [0.716, 0.688, 0.333], [4.751, 8.989, 6.371], [9.801, 3.879, 3.771], [3.938, 7.352, 3.089], [1.412, 0.49, 4.597], [7.291, 0.233, 7.118], [5.271, 5.431, 3.561], [1.19, 2.798, 2.664], [7.474, 9.723, 4.315], [2.086, 1.901, 8.206], [6.375, 7.469, 7.307], [10.123, 9.899, 2.755], [9.501, 5.288, 0.743], [6.988, 2.464, 7.947], [9.059, 7.656, 4.528], [2.531, 5.044, 4.477], [8.492, 6.105, 6.975], [2.748, 8.308, 0.6], [7.356, 9.21, 0.081], [8.379, 0.795, 9.655], [0.909, 3.445, 10.263], [9.492, 2.371, 1.868], [6.946, 3.089, 2.924], [1.488, 5.993, 0.205], [7.372, 0.711, 1.645], [1.141, 7.277, 2.847], [7.429, 4.188, 5.498], [3.566, 1.158, 3.706], [8.763, 1.613, 4.913], [9.94, 10.053, 5.818], [9.58, 2.554, 8.356], [8.145, 8.259, 2.153], [2.949, 1.906, 0.345], [6.231, 5.217, 0.947], [7.844, 6.786, 9.509], [0.536, 7.361, 8.052], [3.386, 7.454, 8.035], [1.387, 9.51, 8.844]], "Si": [[7.684, 8.258, 3.732], [0.035, 8.585, 8.898], [6.28, 10.236, 0.785], [7.315, 6.396, 8.073], [8.218, 2.264, 9.038], [0.343, 4.957, 10.223]], "Zr": [[0.465, 8.916, 4.294], [8.875, 5.455, 4.694], [9.274, 10.068, 1.048], [7.919, 6.433, 1.111]]}}, "structure_relaxed_by_dft": {"cubic_cell_side_angstrom": 10.418, "positions_angstrom": {"Al": [[7.785, 2.43, 1.545], [8.223, 0.049, 5.628], [3.524, 7.732, 6.345], [1.27, 2.209, 1.023], [5.933, 4.124, 9.963], [0.065, 1.337, 5.425], [3.46, 2.974, 7.444], [2.92, 8.547, 9.225], [7.365, 2.634, 4.594], [3.682, 8.775, 2.06], [6.415, 3.817, 6.903], [4.277, 4.74, 4.961], [7.567, 9.808, 8.791], [1.222, 7.435, 1.086], [5.518, 4.11, 2.443], [2.069, 0.681, 9.455], [1.547, 4.121, 5.662], [10.228, 6.009, 7.338], [0.78, 3.182, 8.064], [2.445, 6.716, 3.947]], "B": [[5.57, 8.599, 7.33], [3.689, 2.318, 4.407], [10.273, 3.057, 2.806], [5.088, 6.812, 3.933], [4.95, 0.202, 8.825], [2.507, 0.332, 3.787], [4.003, 2.726, 0.067], [6.264, 1.291, 7.016]], "O": [[5.653, 0.749, 10.001], [2.155, 4.238, 7.356], [4.735, 4.065, 6.574], [9.062, 9.083, 8.346], [2.461, 9.619, 3.032], [6.512, 4.958, 8.349], [10.375, 4.86, 8.614], [5.154, 9.523, 1.658], [8.031, 5.768, 2.981], [0.29, 5.483, 5.744], [4.509, 3.269, 3.867], [10.293, 8.337, 0.185], [5.761, 9.359, 8.506], [6.219, 1.932, 5.755], [3.631, 10.187, 9.191], [4.363, 3.295, 9.241], [7.499, 3.12, 10.308], [2.08, 7.893, 5.267], [6.254, 7.562, 3.965], [4.386, 6.563, 5.29], [4.998, 1.111, 7.667], [2.98, 2.626, 5.543], [0.445, 2.819, 6.186], [4.888, 3.197, 1.02], [0.721, 0.677, 0.334], [4.739, 8.992, 6.365], [9.776, 3.873, 3.756], [3.927, 7.343, 3.084], [1.406, 0.497, 4.596], [7.286, 0.234, 7.116], [5.272, 5.428, 3.56], [1.195, 2.781, 2.672], [7.468, 9.723, 4.318], [2.095, 1.903, 8.204], [6.377, 7.475, 7.288], [10.113, 9.886, 2.771], [9.476, 5.277, 0.724], [6.994, 2.476, 7.931], [9.056, 7.659, 4.535], [2.537, 5.033, 4.475], [8.493, 6.105, 6.962], [2.737, 8.299, 0.605], [7.344, 9.209, 0.083], [8.36, 0.793, 9.648], [0.91, 3.441, 10.27], [9.485, 2.347, 1.863], [6.948, 3.098, 2.917], [1.477, 5.996, 0.194], [7.358, 0.72, 1.651], [1.13, 7.263, 2.849], [7.421, 4.186, 5.485], [3.582, 1.138, 3.725], [8.759, 1.614, 4.911], [9.935, 10.054, 5.831], [9.592, 2.531, 8.363], [8.143, 8.271, 2.151], [2.953, 1.892, 0.345], [6.224, 5.225, 0.946], [7.846, 6.804, 9.493], [0.535, 7.345, 8.061], [3.396, 7.444, 8.041], [1.382, 9.5, 8.847]], "Si": [[7.682, 8.258, 3.73], [0.027, 8.576, 8.897], [6.266, 10.235, 0.791], [7.316, 6.405, 8.058], [8.216, 2.265, 9.028], [0.338, 4.95, 10.208]], "Zr": [[0.465, 8.912, 4.31], [8.873, 5.46, 4.688], [9.268, 10.074, 1.063], [7.91, 6.45, 1.098]]}}, "run_times": ["melt and quench on the learned potential PET-MAD-S 1.6 (with VASP's single points, to correct its pressure), 6 runs (98 to 103 atoms): 6,035 to 6,492 s each on 4 vCPUs (AMD EPYC).", "r²SCAN+rVV10 relaxation in VASP, 6 runs (98 to 103 atoms): 333 to 875 s each on 16 vCPUs (AMD EPYC, Intel Xeon).", "r²SCAN response to a field in VASP, 4 runs (98 to 103 atoms): 1,239 to 1,601 s each on 16 vCPUs (AMD EPYC).", "r²SCAN+rVV10 force constants in VASP, 4 runs (98 to 103 atoms): 547 to 583 s each on 16 vCPUs (AMD EPYC, Intel Xeon).", "r²SCAN+rVV10 elastic constants in VASP, 5 runs (98 to 103 atoms): 681 to 996 s each on 16 vCPUs (AMD EPYC, Intel Xeon).", "HSE06 levels in VASP, 4 runs (98 to 103 atoms): 125 to 235 s each on 16 vCPUs (AMD EPYC, Intel Xeon).", "r²SCAN optical spectrum in VASP, 4 runs (98 to 103 atoms): 400 to 758 s each on 16 vCPUs (AMD EPYC, Intel Xeon).", "r²SCAN+rVV10 elastic constants in VASP, with no result: 612 s on 16 vCPUs (AMD EPYC)."]}